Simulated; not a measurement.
{"formula": "GaV4S8", "space_group": "F-43m", "property": "the gap and the moments in HISS, a hybrid with two range separations", "method": {"name": "a middle-range hybrid, starting from the crystal as relaxed in r²SCAN", "program": "dft", "run_in": "HISS", "in_general": "HISS has exact exchange only at middle range (Lucero et al., 2012). Spin–orbit coupling and zero-point motion are left out. Allowing for those, in our tests it usually beat HSE06 in main-group semiconductors above 1.5 eV (tetrahedral ones mostly within 0.3), copper and silver halides, and wide-gap ionic crystals, though there it stays too narrow. Narrower gaps were too wide, and transition-metal oxides' by up to 3 eV. The DFT code gives the levels and the moments, and our own scripts find the band edges among them.", "caveats": ["The ground state's runs didn't search the filling of the open d or f shell, so a state of lower energy, perhaps with a gap, may have been missed.", "Those differ slightly, which adds to the error of any difference between the runs, and can by itself fail a check.", "The authors of HISS fitted its three parameters partly to the band gaps of a small set of solids, and this crystal may have been among them."]}, "notes": ["The DFT code calculated the crystal as relaxed in r²SCAN, with no atom moved and in its magnetic order, in HISS, which has exact exchange only at middle range, on PBE: at most 36%, where two electrons are 0.8 Å apart, and none where they meet or are far apart."], "caution": "Some of these results are doubtful; see the notes after them.", "structure": {"cell": {"a": 9.703}, "sites": [["Ga", "4a", 0, 0, 0], ["V", "16e", 0.3938, 0.3938, 0.3938], ["S", "16e", 0.1357, 0.1357, 0.1357], ["S", "16e", 0.6284, 0.6284, 0.6284]], "relaxed_in": "r²SCAN", "starting_structure": "a measured one from the Crystallography Open Database"}, "values": {"band_gap_by_HISS_in_eV": 0, "excess_of_the_least_direct_gap_over_the_band_gap_by_HISS_in_eV": null}, "notes_on_the_results": {"notes": ["Band gap (HISS): none. It isn't counted as a half-metal in HISS: the minority spin has a gap of 1.87 eV, but the Fermi level lies at or beyond its upper edge. The run keeps the crystal's symmetry, so it could miss a gap that needs orbitals or charges to order. That is from a start with a U on the d or f orbitals (but none in the result), which ends 9 meV per atom below the usual start, with no atom moved.", "Band gap (r²SCAN): none, so it is a metal. The density of states at the Fermi level, averaged over about 0.1 eV, is 0.21 per eV per atom. Its spin polarisation is 100%, in favour of the minority spin. It is a half-metal: the majority spin has a gap of 1.10 eV, with the Fermi level 0.73 eV above the gap's lower edge.", "Moments in HISS: V 1.71 (1.15 before), S2 0.21 (0.09 before) μB, with a net moment of 7.00 μB per formula unit. This run's coarser k-mesh can itself move a metal's moments by about 0.05 μB."], "on_the_method": {"caveats": ["The run keeps the crystal's symmetry, so it could miss a gap that needs orbitals or charges to order. That is from a start with a U on the d or f orbitals (but none in the result), which ends 9 meV per atom below the usual start, with no atom moved."]}}, "run_times": {"this_calculation": ["HISS single point with band energies, 2 runs (13 atoms, 4×4×4 k-mesh, bands at 1 k-point, spin-polarised): 68 s to 1.7 min each on 16 vCPUs.", "PBEsol+U single point (13 atoms, 16 k-points, spin-polarised): 4 s on 4 vCPUs (AMD EPYC).", "PBEsol+U search for the lowest filling of the orbitals (13 atoms, 16 k-points, spin-polarised, light settings): 38 s on 4 vCPUs (AMD EPYC).", "PBEsol+U single point, 5 runs (13 atoms, 16 k-points, spin-polarised): 6 to 10 s each on 4 vCPUs (AMD EPYC), summing to 44 s.", "HISS single point (13 atoms, 4×4×4 k-mesh, spin-polarised): 1.9 min on 16 vCPUs (Intel Xeon).", "Together these used 81 vCPU-minutes."]}}